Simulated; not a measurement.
{"formula": "Sr2ZrWO6", "space_group": "P-1", "property": "magnetic ground state among collinear orders", "method": {"name": "r²SCAN+U (U = 3 eV on W)", "program": "dft", "known_error": "On oxides and halides with a U in our tests, it told rightly whether a magnet has a net moment or is an antiferromagnet in 158 of 184, missed measured ordered moments by 0.3 μB on average, and gave an order to 10 of 11 that really have none. Its competing phases and elements may have used any of our builds. Put on one zero, their energies agreed within 0.13 meV per atom in nine of ten, but about one magnetic run in fifty ended in another state."}, "notes": ["The moments are spins alone, and a site's is that within a sphere whose radius is about 0.4 of its atom's shortest bond. That holds only a third to three quarters of a 4d or 5d ion's spin.", "The values with spin–orbit coupling rest on a further run, with no atom moved and the spins started along c. All the others leave it out.", "The gap in r²SCAN+U may be too narrow, but a U on Mo or W can also open a gap in a crystal that is really a metal.", "The magnetic orders were compared without spin–orbit coupling, which is strong on W, and can change which is lowest."], "caution": "Some of these results are doubtful; see the notes after them.", "structure": {"cell": {"a": 5.68, "b": 5.681, "c": 5.748, "alpha": 119.2, "beta": 119.33, "gamma": 89.87}, "sites": [["Sr", "2i", 0.246, 0.7433, 0.4983], ["Zr", "1a", 0, 0, 0], ["W", "1e", 0.5, 0.5, 0], ["O", "2i", 0.2035, 0.304, 0.9978], ["O", "2i", 0.2258, 0.2708, 0.4983], ["O", "2i", 0.3234, 0.8132, 0.0381]], "relaxed_in": "r²SCAN+U (U = 3 eV on W)", "starting_structure": "a calculated one from the Alexandria database"}, "values": {"magnetic_order": "antiferromagnetic", "kind_of_order_is_decided_in_this_method": true, "net_moment_μB_per_formula_unit": 0.0, "site_moments_μB": {"W": [0.89, -0.89]}, "with_spin_orbit": {"sizes_of_spin_moments_μB": {"W": 0.87}}, "without_it_on_the_same_k_points": {"sizes_of_spin_moments_μB": {"W": 0.89}}, "list_of_orders": [{"order": "the ground state's order (spins opposed in none of the W–W pairs at 5.70 Å and all at 5.72 Å)", "energy_meV_per_magnetic_atom": -43}, {"order": "spins opposed in half of the W–W pairs at 5.70 Å and all at 5.72 Å", "energy_meV_per_magnetic_atom": -25}, {"order": "spins opposed in all of the W–W pairs at 5.70 Å and all at 5.72 Å", "energy_meV_per_magnetic_atom": -24}, {"order": "spins opposed in half of the W–W pairs at 5.70 Å and none at 5.72 Å", "energy_meV_per_magnetic_atom": -23}, {"order": "parallel spins", "energy_meV_per_magnetic_atom": 0}]}, "ground_state": {"method": "r²SCAN+U", "program": "dft", "energy_above_hull_meV_per_atom": 48}, "notes_on_the_results": {"notes": ["By their coarse meshes of k-points, the list's energies can be several meV off.", "The lowest calculated mixture of competing phases rests on the fitted energy of W, with which that metal's compounds are usually off by 0.1 eV for each of its atoms, and seldom by over 0.3. Alloys and other metal-rich compounds of W are left out in r²SCAN+U, and one of them might lower the mixture.", "Spins are parallel out to 5.68 Å, and opposed in all of the W–W pairs at 5.75 Å and in all at 5.78 Å. The spins form alternating (001) layers, 4.2 Å apart.", "This is the lowest state found from nine collinear starts. The list's distances and energies, per W, are from rougher runs with fewer k-points, on the structure relaxed from parallel spins. With the two compared states relaxed and with the full k-points, this state lies 47 meV per W below parallel spins. The list leaves out further states, from −17.4 up.", "The electrons with a U may settle in several states, and this is the lowest that a search found in this cell."]}}